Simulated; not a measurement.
{"material": "amorphous Y₀.₆Al₀.₄O₁.₀₉N₀.₂₇ on GaN", "family": "amorphous insulators on GaN and silicon carbide", "design": {"channel": "GaN", "host": "Y", "guest": "Al", "share": 0.4, "nitrogen": 0.2}, "what": "one cell of amorphous Y₀.₆Al₀.₄O₁.₀₉N₀.₂₇", "formula": "Al19Y28N13O51", "method": "Quenched from the melt with the learned potential PET-MAD, which also gave the vibrations, and relaxed with its cell in r²SCAN (our DFT code). The gap with vibrations is from one snapshot, so its difference from the gap at rest is noisy. A gap is at Γ. It passes over one filled level for every 20 anions, and up to as many empty ones that are spread over fewer than ten atoms. The optical permittivity is from r²SCAN in VASP.", "check_against_measurements": {"summary": "Barriers for holes were compared with 18 photoemission values from three groups, mostly of simple oxides on GaN. A change of insulator within one group's values was 0.63 eV off, against 1.03 eV for predicting no change, but among the metal oxides alone it was hardly better than predicting no change. Barriers for electrons failed the same check (1.6 eV off, no better than no change), and oxynitrides, the interface's own dipole and the other properties are unchecked.", "properties": {"barrier for holes": {"bar": "missed, with an error in a change of 0.63 eV, where 0.5 was allowed and predicting no change gives 1.03", "least_change_taken_as_resolved": "0.65 eV"}}, "failed": {"barrier for electrons": "an error in a change of 1.63 eV, against a bar of 0.50 and 1.60 for predicting no change"}}, "known_limit": "Against 12 measured cases on GaN and SiC, ten of this method's conduction edges were within about 0.8 eV, as often high as low. MgO's was about 3 eV too low, and that of an oxide of Al and Ti 1.5 eV too high. So a change in the barrier for electrons between insulators was no better than predicting none.", "caveats": ["By our own rule, a cell is partly crystallised if its cations' strongest Bragg peak is over half a perfect crystal's. Glassy ones have 0.15 to 0.4 of it, and some lie between.", "The hybrid's gaps of these glasses can miss those of real films by about 2 eV either way. Silica's is 9.9 eV against a measured 8.9 (Afanas'ev and Stesmans, 2000), and MgO's barriers on GaN are 2.3 eV for holes and 0.1 for electrons, against a measured 1.2 and 2.8 (Supardan and colleagues, 2019)."], "quench_ps": 13.8, "partly_crystallised": false, "density_g_cm3": 4.238, "optical_permittivity_zz": 3.706, "gap_ev": {"r2scan": 3.329, "hse06": 4.164, "dielectric_dependent_pbe0": 5.054, "dielectric_dependent_pbe0_with_vibrations": 4.869}, "cations": {"Al": {"anions_around": 4.211, "median_bond_angstrom": 1.823}, "Y": {"anions_around": 6.0, "median_bond_angstrom": 2.318}}, "largest_force_left_ev_angstrom": 0.041, "structure_from_learned_potential": {"lattice_angstrom": [[11.661, 0.0, 0.0], [0.0, 11.661, 0.0], [0.0, 0.0, 11.661]], "sites_fractional": [["Al", 0.188, 0.0378, 0.2167], ["O", 0.692, 0.6403, 0.967], ["Y", 0.1204, 0.6417, 0.2824], ["Y", 0.9166, 0.9625, 0.356], ["Y", 0.679, 0.2213, 0.2], ["Al", 0.5721, 0.5046, 0.4497], ["Al", 0.1918, 0.2989, 0.6362], ["O", 0.9435, 0.3273, 0.3143], ["O", 0.7337, 0.1771, 0.0326], ["N", 0.3093, 0.0664, 0.3248], ["O", 0.2774, 0.0438, 0.7284], ["Y", 0.4243, 0.9667, 0.4496], ["Y", 0.3982, 0.3524, 0.8919], ["O", 0.7169, 0.4035, 0.1314], ["O", 0.1394, 0.0733, 0.9445], ["N", 0.8924, 0.0129, 0.948], ["O", 0.6144, 0.972, 0.4514], ["Y", 0.7232, 0.3627, 0.9272], ["O", 0.462, 0.8289, 0.314], ["Al", 0.9556, 0.1921, 0.2467], ["O", 0.9904, 0.7912, 0.3044], ["N", 0.0582, 0.6102, 0.8136], ["Al", 0.8846, 0.7446, 0.1986], ["Y", 0.5666, 0.6073, 0.7486], ["O", 0.0271, 0.5467, 0.425], ["O", 0.3084, 0.6541, 0.2517], ["O", 0.7729, 0.0029, 0.7144], ["O", 0.3075, 0.4505, 0.424], ["O", 0.1762, 0.4489, 0.6323], ["O", 0.5304, 0.1049, 0.1569], ["Y", 0.6544, 0.8513, 0.3162], ["Y", 0.626, 0.5795, 0.1483], ["O", 0.0478, 0.0389, 0.7493], ["O", 0.5376, 0.7717, 0.83], ["O", 0.9452, 0.9981, 0.5463], ["Al", 0.2117, 0.8201, 0.5461], ["Al", 0.0905, 0.8112, 0.0519], ["Y", 0.3937, 0.6821, 0.4182], ["Y", 0.6338, 0.0814, 0.6051], ["N", 0.0869, 0.8111, 0.6475], ["N", 0.976, 0.2374, 0.0929], ["O", 0.723, 0.4954, 0.4431], ["Y", 0.2496, 0.5812, 0.9279], ["Al", 0.1858, 0.1332, 0.8097], ["O", 0.5207, 0.5483, 0.3106], ["O", 0.8049, 0.901, 0.2059], ["Al", 0.0735, 0.9669, 0.6196], ["Al", 0.287, 0.0599, 0.9901], ["Y", 0.3494, 0.4659, 0.2282], ["Y", 0.8504, 0.6248, 0.406], ["O", 0.3599, 0.8329, 0.566], ["Al", 0.123, 0.7533, 0.7923], ["N", 0.5073, 0.6033, 0.5602], ["O", 0.8213, 0.125, 0.2783], ["Y", 0.372, 0.4723, 0.6096], ["Y", 0.919, 0.4275, 0.1513], ["Al", 0.1779, 0.0989, 0.4215], ["O", 0.3809, 0.4701, 0.0408], ["Y", 0.3608, 0.8052, 0.1383], ["O", 0.1878, 0.6978, 0.0665], ["O", 0.5571, 0.272, 0.9225], ["O", 0.1076, 0.2456, 0.7486], ["O", 0.2697, 0.1375, 0.1221], ["O", 0.9353, 0.3733, 0.6543], ["N", 0.1544, 0.429, 0.2079], ["O", 0.8729, 0.25, 0.8584], ["O", 0.8348, 0.8, 0.8004], ["N", 0.4537, 0.1208, 0.5504], ["O", 0.2721, 0.7371, 0.8135], ["N", 0.9319, 0.7859, 0.0556], ["O", 0.2017, 0.6961, 0.4642], ["O", 0.9374, 0.5984, 0.2151], ["O", 0.7406, 0.6886, 0.2452], ["Y", 0.5624, 0.076, 0.9636], ["N", 0.0671, 0.0884, 0.3027], ["Y", 0.8829, 0.6576, 0.9148], ["Y", 0.0625, 0.5999, 0.602], ["Y", 0.9089, 0.1775, 0.6865], ["O", 0.5103, 0.0614, 0.7713], ["O", 0.1764, 0.9689, 0.5059], ["Y", 0.7621, 0.4069, 0.606], ["Y", 0.3883, 0.2636, 0.4461], ["O", 0.5228, 0.3754, 0.5137], ["O", 0.3068, 0.1867, 0.9027], ["O", 0.4287, 0.2845, 0.2616], ["O", 0.0916, 0.8524, 0.9033], ["O", 0.3409, 0.2847, 0.6896], ["O", 0.8934, 0.4699, 0.9611], ["O", 0.181, 0.4038, 0.9212], ["Al", 0.6081, 0.7725, 0.9651], ["Al", 0.3973, 0.1455, 0.2148], ["O", 0.8803, 0.6436, 0.5908], ["N", 0.1864, 0.2316, 0.4977], ["Y", 0.8603, 0.8293, 0.6173], ["N", 0.6874, 0.9097, 0.972], ["Al", 0.8266, 0.9115, 0.056], ["O", 0.7964, 0.8155, 0.4403], ["Al", 0.7831, 0.9349, 0.8473], ["Al", 0.3971, 0.1342, 0.6922], ["Y", 0.3904, 0.8829, 0.7977], ["Al", 0.8806, 0.1667, 0.9888], ["N", 0.3918, 0.9493, 0.9826], ["O", 0.523, 0.7326, 0.0862], ["O", 0.6898, 0.4652, 0.7679], ["O", 0.7504, 0.2234, 0.604], ["Al", 0.0306, 0.986, 0.8904], ["Y", 0.0183, 0.4143, 0.8238], ["O", 0.4086, 0.5157, 0.7928], ["Y", 0.1598, 0.2962, 0.0705], ["Y", 0.1074, 0.3818, 0.3916], ["O", 0.1751, 0.9132, 0.135]]}, "structure_after_r2scan": {"lattice_angstrom": [[11.451, -0.15, -0.136], [-0.15, 11.794, -0.001], [-0.136, -0.001, 11.61]], "sites_fractional": [["Al", 0.1931, 0.044, 0.2088], ["O", 0.6903, 0.64, 0.966], ["Y", 0.1171, 0.6389, 0.282], ["Y", 0.9264, 0.9627, 0.3595], ["Y", 0.6832, 0.2235, 0.2015], ["Al", 0.5736, 0.5087, 0.4516], ["Al", 0.1883, 0.298, 0.6338], ["O", 0.9375, 0.3214, 0.3143], ["O", 0.7316, 0.1786, 0.0306], ["N", 0.3117, 0.0809, 0.321], ["O", 0.2471, 0.0438, 0.7032], ["Y", 0.4136, 0.9714, 0.4477], ["Y", 0.3922, 0.3499, 0.8887], ["O", 0.715, 0.4051, 0.1294], ["O", 0.1405, 0.0771, 0.9469], ["N", 0.8905, 0.0131, 0.9534], ["O", 0.6054, 0.9777, 0.4501], ["Y", 0.7226, 0.3586, 0.9275], ["O", 0.4585, 0.8337, 0.3121], ["Al", 0.954, 0.19, 0.2438], ["O", 0.9892, 0.7866, 0.3125], ["N", 0.0598, 0.6097, 0.815], ["Al", 0.882, 0.747, 0.2007], ["Y", 0.5768, 0.6051, 0.7515], ["O", 0.0215, 0.5475, 0.4261], ["O", 0.3083, 0.6518, 0.2554], ["O", 0.7749, 0.0012, 0.7163], ["O", 0.3077, 0.4444, 0.4249], ["O", 0.1727, 0.446, 0.6263], ["O", 0.5336, 0.1081, 0.1573], ["Y", 0.6552, 0.8626, 0.3195], ["Y", 0.6281, 0.579, 0.1502], ["O", 0.0378, 0.0356, 0.757], ["O", 0.539, 0.7679, 0.8266], ["O", 0.9704, 0.0111, 0.548], ["Al", 0.2149, 0.8201, 0.5448], ["Al", 0.0913, 0.8114, 0.0551], ["Y", 0.3983, 0.687, 0.4209], ["Y", 0.6255, 0.0719, 0.6097], ["N", 0.1007, 0.8208, 0.6537], ["N", 0.974, 0.24, 0.0922], ["O", 0.7259, 0.5006, 0.4475], ["Y", 0.2472, 0.5768, 0.9335], ["Al", 0.1724, 0.1293, 0.8054], ["O", 0.521, 0.5511, 0.3123], ["O", 0.8095, 0.9003, 0.2085], ["Al", 0.1063, 0.9814, 0.6285], ["Al", 0.2925, 0.0588, 0.982], ["Y", 0.3492, 0.4675, 0.234], ["Y", 0.8494, 0.6368, 0.4129], ["O", 0.366, 0.8344, 0.5725], ["Al", 0.1272, 0.7541, 0.7976], ["N", 0.5113, 0.6043, 0.5622], ["O", 0.8205, 0.1188, 0.2775], ["Y", 0.3733, 0.4716, 0.6099], ["Y", 0.9219, 0.429, 0.154], ["Al", 0.1768, 0.0995, 0.4156], ["O", 0.3722, 0.4597, 0.0442], ["Y", 0.3606, 0.8041, 0.1377], ["O", 0.1843, 0.6968, 0.0697], ["O", 0.5511, 0.268, 0.9175], ["O", 0.1019, 0.244, 0.744], ["O", 0.2796, 0.1437, 0.1108], ["O", 0.9274, 0.3682, 0.6482], ["N", 0.1443, 0.4343, 0.2106], ["O", 0.8706, 0.2472, 0.8546], ["O", 0.8356, 0.8005, 0.8028], ["N", 0.4447, 0.1203, 0.5566], ["O", 0.2765, 0.7308, 0.8245], ["N", 0.9307, 0.7886, 0.0576], ["O", 0.2054, 0.6932, 0.4688], ["O", 0.9287, 0.6009, 0.21], ["O", 0.736, 0.6963, 0.2524], ["Y", 0.5624, 0.0725, 0.9639], ["N", 0.0696, 0.0902, 0.2914], ["Y", 0.884, 0.6558, 0.9162], ["Y", 0.0681, 0.6039, 0.6026], ["Y", 0.9079, 0.1706, 0.6781], ["O", 0.5007, 0.0489, 0.771], ["O", 0.1867, 0.9624, 0.4898], ["Y", 0.7469, 0.3918, 0.6011], ["Y", 0.3895, 0.2626, 0.4491], ["O", 0.5305, 0.3786, 0.5183], ["O", 0.3186, 0.1667, 0.8707], ["O", 0.4383, 0.2909, 0.2637], ["O", 0.0947, 0.8535, 0.9068], ["O", 0.3399, 0.2873, 0.6844], ["O", 0.8947, 0.469, 0.9613], ["O", 0.1791, 0.3943, 0.9178], ["Al", 0.6057, 0.7688, 0.9657], ["Al", 0.4035, 0.1547, 0.2134], ["O", 0.8918, 0.6623, 0.5926], ["N", 0.1799, 0.229, 0.4956], ["Y", 0.8792, 0.8435, 0.6242], ["N", 0.6842, 0.907, 0.9743], ["Al", 0.8264, 0.9122, 0.0591], ["O", 0.7989, 0.8323, 0.4486], ["Al", 0.7807, 0.9315, 0.8492], ["Al", 0.3858, 0.1327, 0.7001], ["Y", 0.395, 0.8745, 0.792], ["Al", 0.8786, 0.166, 0.9858], ["N", 0.3929, 0.9463, 0.9801], ["O", 0.5171, 0.7239, 0.0822], ["O", 0.6938, 0.4605, 0.7672], ["O", 0.7441, 0.2114, 0.5953], ["Al", 0.0284, 0.9832, 0.8973], ["Y", 0.0105, 0.4104, 0.8187], ["O", 0.4149, 0.512, 0.7953], ["Y", 0.1579, 0.3005, 0.0762], ["Y", 0.1008, 0.3832, 0.399], ["O", 0.1792, 0.9137, 0.138]]}, "run_times": ["r²SCAN and HSE06 on the channel's crystal in our DFT code (4 atoms): 11 s on 16 vCPUs (Intel Xeon).", "melt, quench and vibrations of the glass with PET-MAD, 6 runs (111 atoms): 3,149 to 3,688 s each on 4 vCPUs (AMD EPYC).", "r²SCAN relaxation of the glass in our DFT code, 6 runs (111 atoms): 101 to 685 s each on 16 vCPUs (AMD EPYC, Intel Xeon).", "levels of the glass in our DFT code, once with HSE06 and twice with dielectric-dependent PBE0, 6 runs (111 atoms): 219 to 407 s each on 16 vCPUs (AMD EPYC, Intel Xeon).", "melt and quench of the insulator on the channel with PET-MAD, 10 runs (294 atoms): 663 to 2,223 s each on 16 vCPUs (AMD EPYC, Intel Xeon).", "r²SCAN relaxation of the stack in our DFT code, 10 runs (384 atoms): 368 to 1,001 s each on 16 vCPUs (AMD EPYC, Intel Xeon)."]}